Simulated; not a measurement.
{"formula": "C13H13ClCuN2O2", "space_group": "P-1", "property": "effective masses", "method": {"name": "r²SCAN+rVV10 without spin–orbit coupling or phonons, as the bare bands' conductivity masses, averaged over each edge's carriers at 300 K", "program": "The DFT code and BoltzTraP2 26.3.1"}, "notes": ["A carrier's mass is the harmonic mean over directions.", "The distance to the next band is the least at one k-point, among the states within 0.1 eV of the edge.", "The moments are held in their order, which a real crystal may have lost at 300 K. Another order, even of nearly the same energy, can halve or double a heavy mass.", "Values are capped at 50 mₑ. A heavier mass is only rough, and the interpolation's noise can make it far too light.", "Coordinates of k are in the reciprocal axes of the conventional cell.", "The remaining notes are on the crystal's structure and ground state.", "r²SCAN binds monovalent Cu in oxides too weakly against divalent Cu and the metal, by about 0.1 eV for each Cu atom in our test against measurement. So it makes Cu₂O unstable against CuO and Cu, though the real one is stable. r²SCAN binds monovalent Cu in halides too weakly against divalent Cu and the metal, by 0.3 to 0.5 eV for each Cu atom in our tests against measurement. So it makes the real CuCl, CuBr and CuI unstable, and halides with less Cu too stable.", "Without a U, the gap in r²SCAN+rVV10 of a compound with moments on an open d shell can be several times too narrow.", "r²SCAN+rVV10 can choose the wrong magnetic order, or give one to a crystal that really has none."], "caution": "Some of these results are doubtful; see the notes after them.", "values": {"electron_mass_mₑ": 43, "electron_masses_by_direction_mₑ": {"at 14° from b": 26, "at 21° from the normal to the ab plane": 33, "at 7° from the normal to the bc plane": "over 50"}, "electron_density_of_states_mass_mₑ": 14, "effective_density_of_conduction_states_at_300_K_per_cm3": 1.3e+21, "conduction_bottom_at": "Γ", "distance_to_the_next_conduction_band_of_its_spin_eV": 0.18, "hole_mass_mₑ": 42, "hole_masses_by_direction_mₑ": {"at 3° from a": 20, "at 19° from [01−1]": "over 50", "at 20° from the normal to the ac plane": "over 50"}, "hole_density_of_states_mass_mₑ": 15, "effective_density_of_valence_states_at_300_K_per_cm3": 1.5e+21, "valence_top_at": "Γ", "distance_to_the_next_valence_band_of_its_spin_eV": 0.14}, "structure": {"cell": {"a": 6.734, "b": 9.023, "c": 10.279, "alpha": 99.89, "beta": 98.43, "gamma": 92.45}, "sites": [["N", "2i", 0.1505, 0.346, 0.239], ["N", "2i", 0.2233, 0.4245, 0.0211], ["H", "2i", 0.0554, 0.1457, 0.47], ["H", "2i", 0.0981, 0.4085, 0.4318], ["H", "2i", 0.095, 0.9313, 0.2846], ["H", "2i", 0.1653, -0.0063, 0.0684], ["H", "2i", 0.2273, 0.1989, 0.9278], ["H", "2i", 0.262, -0.0152, 0.6107], ["H", "2i", 0.2872, 0.3233, 0.7631], ["H", "2i", 0.354, 0.8798, 0.9193], ["H", "2i", 0.3763, 0.4962, 0.6123], ["H", "2i", 0.4027, 0.1554, 0.6058], ["H", "2i", 0.4043, 0.7714, 0.6921], ["H", "2i", 0.4533, 0.8499, 0.1761], ["H", "2i", 0.5255, 0.9873, 0.6143], ["Cu", "2i", 0.2058, 0.5491, 0.1919], ["C", "2i", 0.088, 0.1652, 0.3741], ["C", "2i", 0.111, 0.3134, 0.3541], ["C", "2i", 0.1072, 0.0479, 0.2711], ["C", "2i", 0.1468, 0.0821, 0.1503], ["C", "2i", 0.1658, 0.2322, 0.1366], ["C", "2i", 0.2072, 0.2805, 0.0154], ["C", "2i", 0.2671, 0.5054, 0.9251], ["C", "2i", 0.285, 0.6636, 0.9733], ["C", "2i", 0.3004, 0.4445, 0.796], ["C", "2i", 0.3364, 0.7586, 0.8865], ["C", "2i", 0.3501, 0.5408, 0.7126], ["C", "2i", 0.3659, 0.697, 0.7583], ["C", "2i", 0.4033, 0.0523, 0.6486], ["O", "2i", 0.2551, 0.7153, 0.0964], ["O", "2i", 0.4241, 0.0837, 0.7901], ["Cl", "2i", 0.2011, 0.6898, 0.3882]], "relaxed_in": "r²SCAN+rVV10", "starting_structure": "a measured one from the Crystallography Open Database"}, "ground_state": {"method": "r²SCAN+rVV10", "program": "dft", "energy_above_hull_meV_per_atom": 229, "magnetic_order": "antiferromagnetic", "kind_of_order_is_decided_in_this_method": false}, "notes_on_the_results": {"notes": ["Electrons, whose edge lies at Γ: 26.2 mₑ at 14° from b, 33.2 at 21° from the normal to the ab plane and 500 at 7° from the normal to the bc plane, with a harmonic mean of 42.7. Their density-of-states mass, with all bands and valleys, is 13.8 mₑ. At the edge's own wavevector, the next band of its spin lies 0.25 eV higher. Among the states within 0.1 eV of the edge, that vertical distance falls to about 0.18 eV.", "Holes, whose edge lies at Γ: 20.4 mₑ at 3° from a, 58 at 19° from [01−1] and 180 at 20° from the normal to the ac plane, with a harmonic mean of 41.7. Their density-of-states mass, with all bands and valleys, is 15.0 mₑ. At the edge's own wavevector, the next band of its spin lies 0.16 eV lower. Among the states within 0.1 eV of the edge, that vertical distance falls to about 0.14 eV.", "HSE06 puts the conduction bottom at zone-boundary point k = (0.5, 0, −0.5), so the electrons' masses may differ from these.", "The remaining notes are on the crystal's structure and ground state.", "Its volume ends 7% smaller than in the measured structure from which it began. The calculation leaves out thermal and zero-point expansion.", "The magnetic order is undecided, since the lowest states are too close to rank with confidence."], "on_the_method": {"known_error": "We have no test on magnets or on crystals of molecules or on bands as narrow as its electrons' and holes', whose masses depend strongly on the functional, and whose real carriers often hop as small polarons."}}, "run_times": {"this_property": ["r²SCAN+rVV10 single point with band energies, 4 runs (64 atoms, 72 k-points, spin-polarised): from 99 s (bands at 50 k-points) to 5.2 min (bands at 320 k-points) on 16 vCPUs (AMD EPYC), summing to 14 min.", "BoltzTraP2, band interpolation and Boltzmann transport (64 atoms, 12 bands, 64 irreducible k-points): 5 s on 4 vCPUs (AMD EPYC).", "Together these used 3.7 vCPU-hours."]}}